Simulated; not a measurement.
{"formula": "KHgAlF6", "space_group": "P-31c", "property": "Bader charges", "method": {"name": "r²SCAN, with Bader's analysis of the density", "program": "our DFT code", "known_error": "In our tests on over 100 crystals, our DFT code's and VASP's mean charges of an element differed by 0.01 e in the median, and by about 0.3 e at most, in perchlorates, where our DFT code's match a calculation with all the electrons."}, "notes": ["A Bader charge is not an oxidation state: in a salt it's usually smaller, and in an alloy it also counts how the atoms share the space.", "Our own script averages the atoms' charges, and gives any maximum of the density on a bond between two like atoms of a non-metal or metalloid to those atoms.", "The values leave out spin–orbit coupling.", "The remaining notes are on the crystal's structure and ground state.", "The gap of a halide in r²SCAN is typically 25 to 35% too narrow, by our tests.", "With spin–orbit coupling a gap in r²SCAN is usually too narrow, so it needn't be nearer the real one than the gap without."], "values": {"mean_charges_e": {"K": 0.92, "Hg": 1.35, "Al": 2.63, "F": -0.82}, "mean_basin_volumes_Å3": {"K": 20.6, "Hg": 19.8, "Al": 3.0, "F": 16.1}}, "structure": {"cell": {"a": 5.629, "c": 10.503}, "sites": [["K", "2b", 0, 0, 0], ["Hg", "2c", "1/3", "2/3", 0.25], ["Al", "2d", "2/3", "1/3", 0.25], ["F", "12i", 0.064, 0.4064, 0.6512]], "relaxed_in": "r²SCAN", "starting_structure": "a calculated one from the Alexandria database"}, "ground_state": {"method": "r²SCAN", "program": "our DFT code", "energy_above_hull_meV_per_atom": 32, "magnetic_order": "none"}, "notes_on_the_results": {"notes": ["The basins leave out 3% of the cell, where the density is under 0.001 electrons per bohr³."]}, "run_times": {"this_property": ["Our DFT code, r²SCAN single point with Bader charges (18 atoms, 196 k-points): 23 s on 4 vCPUs (Intel Xeon)."]}}